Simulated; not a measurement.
{"material": "amorphous SiO₂/largely crystalline HfO₂ with an oxide layer of 75% La and 25% Hg", "family": "dipole layers between amorphous silica and largely crystalline hafnia", "design": {"dopant": "La", "codopant": "Hg", "share": 25}, "added_cations_1e14_per_cm2": {"Hg": 1.81, "La": 5.44}, "method": "Learned potentials made this structure. NEP89 quenched the two films, and PET-MAD relaxed them, and then, with every mass set to 25 u, melted the middle of the stack at 5000 K, held it at 3200 K for 4.5 ps, cooled it to 1400 K in 9 ps and then to 100 K, and relaxed it. r²SCAN at 500 eV (PAW, Γ point, dipole correction) then relaxed it for up to 12 steps, towards 0.12 eV/Å. Atoms tagged 0 stayed where the potentials put them, and those tagged 2 moved as one body. The undoped stacks' and crystalline oxides' values were calculated beforehand in the DFT code, with the same PAW files. A threshold shift is the vacuum step of a blank, which is the same stack with a layer of HfO₂, less this stack's.", "check_against_measurements": "This method missed its check: for six elements, differences between mean shifts were 0.32 V off, where 0.25 was allowed and predicting no change gives 0.44. That supports a large change's direction, and not its size. The other quantities are unchecked. No measured shift was compared for Hg.", "limits": "There is no silicon channel, gate metal or fixed charge, and the layer was put at the interface by hand. The potentials have no explicit long-range electrostatics. PET-MAD's energies favour large dipoles more than r²SCAN's do, so it probably exaggerates differences between layers. The slab's free faces can set its gap. The melt's height is fixed by an assumed volume for each oxide, which the added thickness mostly repeats.", "note": "This is one small glass. Its step scatters from glass to glass by 0.6 to 1.2 V, depending on the layer, so only the mean of many is a prediction. A state's shares are as the DFT code divides it among the atoms, and another division would give other shares.", "zero_of_the_shifts": "The blank only adds HfO₂ to HfO₂, which should shift nothing, yet its vacuum step lies 0.26 ± 0.05 V from that of the stack with no layer, for an unknown cause. So the zero of these shifts is unsure by about that much, and those from the blank were mostly more negative than the measured ones.", "threshold_shift_of_all_cells_V": {"mean": -0.756, "standard_error": 0.068, "cells": 102, "mean_from_the_stack_with_no_layer": -0.483}, "r2SCAN": {"vacuum_step_hafnia_less_silica_eV": -0.435, "slab_gap_eV": 3.105, "highest_filled_state_shares": {"O": 0.84, "Si": 0.0, "Hf": 0.02, "La": 0.03, "Hg": 0.12}, "lowest_empty_state_shares": {"O": 0.54, "Si": 0.06, "Hf": 0.01, "La": 0.03, "Hg": 0.37}, "threshold_shift_V": -1.568, "largest_force_left_eV_per_angstrom": 0.101, "dopants": {"Hg": {"effective_coordination_number": 2.14, "oxygen_bond_angstrom": 2.028, "share_of_its_oxygens_on_Si": 0.75, "share_of_its_oxygens_on_Hf": 0.25}, "La": {"effective_coordination_number": 5.99, "oxygen_bond_angstrom": 2.456, "share_of_its_oxygens_on_Si": 0.26, "share_of_its_oxygens_on_Hf": 0.78}}, "Si_O_Si_bridges": 44, "oxygens_on_one_Si": 8, "O_O_bonds": 0}, "structure_from_the_learned_potentials": {"cell_angstrom": [10.5, 10.5, 30.0], "elements": "O O Si O Si Si Si O O O O Si O O O O O O O Si O Si O Si O Si Si O O Si O Si O O O O O Si O O Si O Si Si O O Si O O O O Si Si O O O Si O Si O O O O O O O O Si O Si Si O Hf O O Hf O Hf O O Hf O Hf O O O O O Hf Hf O O Hf O O O O Hf O O Hf O O O O O O O Hf Hf O O O O Hf O Hf O Hf Hf O O Hf Hf Hf O O Hf O O Hf O Hf O O O O Hf O Hf O O O O La O La O O O O O Hg O Hg La La O O La O La O", "tags": "0111000110110110100101010110110110111100010001011111101100011000100111012211111112222121122112112121121111221221212222211222112122222111221121211111111111111111111", "positions_angstrom": [[1.367, 3.552, 9.156], [1.378, 4.936, 11.537], [7.023, 4.652, 9.591], [3.281, 2.775, 13.861], [2.68, 0.043, 7.361], [1.785, 3.06, 7.66], [7.221, 2.867, 6.045], [3.878, 8.384, 10.81], [8.802, 8.825, 10.938], [1.906, 1.447, 7.593], [6.421, 9.884, 11.641], [4.177, 7.822, 12.259], [5.672, 4.278, 8.748], [0.313, 9.895, 12.099], [4.374, 9.121, 13.209], [3.459, 10.0, 8.707], [3.795, 9.355, 19.017], [0.466, 3.497, 6.735], [2.461, 7.602, 8.687], [3.025, 1.764, 12.656], [6.526, 1.433, 5.644], [0.802, 10.241, 13.612], [8.234, 2.994, 7.397], [7.713, 10.0, 10.647], [9.153, 5.465, 6.667], [6.037, 5.445, 12.455], [8.726, 2.511, 11.15], [6.089, 9.77, 6.878], [7.854, 3.368, 10.114], [5.372, 10.392, 12.806], [8.081, 5.749, 8.986], [10.432, 8.84, 10.952], [2.393, 2.513, 11.366], [5.876, 3.805, 6.258], [2.548, 2.171, 16.826], [0.548, 7.389, 11.366], [6.367, 5.293, 10.916], [1.365, 6.363, 12.32], [10.291, 7.312, 7.98], [7.688, 7.738, 7.456], [4.943, 3.433, 7.569], [8.328, 2.862, 12.686], [8.811, 6.591, 7.788], [9.366, 3.856, 6.515], [3.839, 0.305, 6.214], [7.304, 5.153, 13.402], [5.399, 0.698, 6.61], [2.892, 6.92, 12.646], [0.83, 6.328, 13.848], [5.521, 6.982, 12.559], [1.2, 9.014, 14.545], [9.924, 6.225, 14.695], [8.212, 3.9, 13.942], [5.242, 8.067, 8.668], [3.109, 5.071, 15.071], [8.993, 7.401, 14.045], [3.756, 8.474, 9.239], [8.5, 3.417, 5.126], [6.584, 8.789, 8.045], [4.404, 1.036, 12.193], [9.888, 6.492, 16.298], [1.533, 9.385, 7.065], [3.312, 3.668, 7.358], [7.314, 9.8, 9.094], [6.143, 0.36, 14.138], [0.505, 9.265, 9.458], [5.182, 1.82, 7.8], [1.246, 3.486, 10.771], [7.759, 3.057, 15.199], [4.136, 4.02, 14.397], [1.046, 8.33, 8.244], [10.299, 2.825, 11.049], [8.378, 9.678, 23.34], [4.88, 0.614, 24.867], [3.102, 1.276, 19.558], [2.853, 0.33, 17.647], [5.184, 0.736, 17.731], [4.669, 5.799, 19.377], [3.543, 6.051, 17.598], [10.472, 6.079, 19.676], [10.107, 3.949, 20.184], [10.125, 5.546, 23.058], [1.374, 4.427, 23.344], [3.128, 0.29, 23.056], [3.126, 5.538, 23.049], [3.806, 9.556, 16.413], [10.128, 0.296, 23.048], [6.352, 4.578, 19.015], [1.507, 6.356, 18.276], [6.628, 7.014, 24.44], [1.376, 0.612, 24.868], [3.73, 3.881, 18.936], [3.219, 4.048, 16.972], [1.373, 3.055, 24.818], [1.521, 7.902, 17.142], [6.949, 1.807, 19.572], [4.873, 3.056, 24.822], [6.511, 3.383, 20.707], [3.126, 3.012, 22.862], [5.993, 7.268, 18.631], [5.126, 0.53, 19.782], [8.375, 5.866, 24.874], [9.579, 4.648, 14.387], [1.47, 4.045, 21.105], [2.678, 6.654, 19.892], [4.76, 4.459, 21.168], [10.126, 8.269, 22.861], [6.627, 8.267, 22.857], [6.61, 8.188, 20.691], [10.128, 7.016, 24.446], [4.877, 5.865, 24.863], [8.109, 6.888, 20.507], [10.128, 3.02, 22.86], [8.369, 4.072, 21.194], [3.128, 7.011, 24.437], [3.127, 8.264, 22.853], [10.128, 1.763, 24.442], [6.629, 0.295, 23.05], [6.628, 1.761, 24.446], [3.19, 2.974, 20.674], [1.311, 4.55, 17.426], [8.378, 0.613, 24.868], [1.377, 9.678, 23.339], [3.127, 1.761, 24.446], [9.937, 7.894, 20.723], [6.62, 9.655, 19.299], [8.376, 8.308, 24.814], [3.203, 8.394, 20.716], [4.876, 8.306, 24.811], [8.379, 3.054, 24.816], [4.876, 4.423, 23.343], [6.628, 5.542, 23.052], [8.377, 4.43, 23.346], [0.873, 0.209, 17.507], [4.969, 2.001, 21.122], [10.467, 2.173, 19.471], [1.379, 8.306, 24.812], [4.878, 9.677, 23.34], [4.897, 9.615, 21.285], [5.669, 8.999, 17.394], [1.379, 5.865, 24.87], [9.114, 4.102, 18.35], [6.622, 3.016, 22.865], [1.284, 8.992, 21.076], [10.051, 9.104, 16.47], [8.653, 1.201, 17.243], [8.215, 6.174, 18.226], [5.389, 7.555, 15.865], [4.888, 4.505, 13.05], [9.716, 8.606, 18.902], [10.144, 0.548, 14.495], [2.039, 0.714, 13.339], [8.134, 0.517, 14.249], [4.942, 3.579, 15.756], [7.13, 7.504, 14.863], [6.714, 2.487, 17.176], [3.062, 7.623, 15.402], [7.552, 9.046, 16.767], [8.407, 0.942, 10.905], [8.958, 0.378, 19.383], [4.91, 7.105, 20.932], [0.041, 2.493, 16.978], [8.46, 9.364, 21.241]]}, "structure_after_r2SCAN": {"cell_angstrom": [10.5, 10.5, 30.0], "elements": "O O Si O Si Si Si O O O O Si O O O O O O O Si O Si O Si O Si Si O O Si O Si O O O O O Si O O Si O Si Si O O Si O O O O Si Si O O O Si O Si O O O O O O O O Si O Si Si O Hf O O Hf O Hf O O Hf O Hf O O O O O Hf Hf O O Hf O O O O Hf O O Hf O O O O O O O Hf Hf O O O O Hf O Hf O Hf Hf O O Hf Hf Hf O O Hf O O Hf O Hf O O O O Hf O Hf O O O O La O La O O O O O Hg O Hg La La O O La O La O", "tags": "0111000110110110100101010110110110111100010001011111101100011000100111012211111112222121122112112121121111221221212222211222112122222111221121211111111111111111111", "positions_angstrom": [[1.367, 3.552, 9.156], [1.421, 4.935, 11.52], [7.042, 4.628, 9.589], [3.255, 2.725, 13.845], [2.68, 0.043, 7.361], [1.785, 3.06, 7.66], [7.221, 2.867, 6.045], [3.856, 8.443, 10.807], [8.794, 8.787, 10.893], [1.906, 1.447, 7.593], [6.449, 9.887, 11.646], [4.165, 7.842, 12.242], [5.672, 4.278, 8.748], [0.27, 9.869, 12.089], [4.403, 9.123, 13.2], [3.459, 10.0, 8.707], [3.782, 9.448, 18.982], [0.466, 3.497, 6.735], [2.461, 7.602, 8.687], [3.027, 1.728, 12.624], [6.526, 1.433, 5.644], [0.771, 10.246, 13.589], [8.234, 2.994, 7.397], [7.73, 9.99, 10.645], [9.153, 5.465, 6.667], [5.959, 5.407, 12.445], [8.719, 2.501, 11.114], [6.089, 9.77, 6.878], [7.876, 3.318, 10.018], [5.388, 10.4, 12.793], [8.081, 5.749, 8.986], [10.419, 8.816, 10.94], [2.382, 2.479, 11.338], [5.876, 3.805, 6.258], [2.532, 2.24, 16.774], [0.556, 7.36, 11.283], [6.438, 5.221, 10.948], [1.362, 6.372, 12.287], [10.291, 7.312, 7.98], [7.688, 7.738, 7.456], [4.943, 3.433, 7.569], [8.221, 2.879, 12.608], [8.811, 6.591, 7.788], [9.366, 3.856, 6.515], [3.839, 0.305, 6.214], [7.106, 5.07, 13.518], [5.399, 0.698, 6.61], [2.867, 6.965, 12.63], [0.77, 6.393, 13.783], [5.484, 6.958, 12.47], [1.137, 9.026, 14.538], [9.794, 6.301, 14.509], [8.17, 3.886, 13.894], [5.242, 8.067, 8.668], [3.036, 5.07, 14.991], [8.862, 7.406, 13.759], [3.756, 8.474, 9.239], [8.5, 3.417, 5.126], [6.584, 8.789, 8.045], [4.42, 1.032, 12.152], [9.668, 6.575, 16.099], [1.533, 9.385, 7.065], [3.312, 3.668, 7.358], [7.314, 9.8, 9.094], [6.139, 0.396, 14.12], [0.505, 9.265, 9.458], [5.182, 1.82, 7.8], [1.249, 3.484, 10.778], [7.899, 3.009, 15.188], [4.069, 4.021, 14.325], [1.046, 8.33, 8.244], [10.284, 2.866, 11.062], [8.364, 9.784, 23.288], [4.866, 0.72, 24.815], [3.095, 1.371, 19.507], [2.836, 0.411, 17.614], [5.176, 0.819, 17.664], [4.679, 5.892, 19.318], [3.54, 6.119, 17.53], [10.466, 6.166, 19.647], [10.089, 4.051, 20.139], [10.111, 5.652, 23.006], [1.359, 4.533, 23.292], [3.114, 0.396, 23.003], [3.112, 5.644, 22.997], [3.754, 9.589, 16.401], [10.114, 0.401, 22.995], [6.345, 4.652, 18.947], [1.528, 6.381, 18.282], [6.613, 7.12, 24.388], [1.361, 0.718, 24.816], [3.721, 3.963, 18.877], [3.201, 4.103, 16.92], [1.359, 3.16, 24.766], [1.414, 7.869, 17.103], [6.939, 1.895, 19.542], [4.858, 3.162, 24.77], [6.495, 3.478, 20.662], [3.111, 3.118, 22.81], [5.989, 7.353, 18.557], [5.113, 0.623, 19.733], [8.36, 5.972, 24.822], [9.531, 4.711, 14.158], [1.462, 4.149, 21.04], [2.712, 6.73, 19.86], [4.746, 4.559, 21.106], [10.112, 8.375, 22.809], [6.612, 8.373, 22.805], [6.606, 8.291, 20.644], [10.113, 7.122, 24.394], [4.863, 5.97, 24.811], [8.095, 6.982, 20.464], [10.114, 3.125, 22.808], [8.354, 4.164, 21.138], [3.113, 7.117, 24.385], [3.113, 8.369, 22.801], [10.114, 1.868, 24.39], [6.614, 0.401, 22.998], [6.614, 1.866, 24.393], [3.178, 3.069, 20.627], [1.3, 4.623, 17.364], [8.364, 0.718, 24.816], [1.362, 9.783, 23.287], [3.113, 1.867, 24.394], [9.923, 7.982, 20.681], [6.609, 9.741, 19.23], [8.362, 8.414, 24.762], [3.206, 8.479, 20.675], [4.862, 8.412, 24.759], [8.365, 3.16, 24.764], [4.862, 4.529, 23.291], [6.614, 5.648, 23.0], [8.363, 4.535, 23.294], [0.86, 0.279, 17.478], [4.952, 2.1, 21.068], [10.473, 2.282, 19.426], [1.365, 8.412, 24.76], [4.864, 9.783, 23.287], [4.896, 9.716, 21.232], [5.665, 9.079, 17.326], [1.365, 5.971, 24.817], [9.099, 4.193, 18.292], [6.608, 3.122, 22.813], [1.272, 9.056, 21.004], [10.005, 9.18, 16.466], [8.63, 1.229, 17.233], [8.201, 6.288, 18.17], [5.375, 7.643, 15.778], [4.724, 4.506, 12.917], [9.665, 8.69, 18.86], [10.139, 0.619, 14.436], [2.058, 0.645, 13.271], [8.128, 0.541, 14.257], [4.941, 3.645, 15.664], [7.08, 7.592, 14.725], [6.716, 2.566, 17.164], [3.016, 7.648, 15.391], [7.532, 9.095, 16.668], [8.453, 0.923, 10.874], [8.957, 0.483, 19.387], [4.92, 7.198, 20.874], [0.0, 2.569, 16.942], [8.446, 9.453, 21.195]]}, "run_times": ["melt and quench of 2 cells with the learned potential PET-MAD, 64 runs (163 atoms): 2,840 to 6,545 s each on 4 vCPUs (AMD EPYC, Intel Xeon).", "r²SCAN relaxation, 112 runs (163 atoms): 130 to 1,193 s each on 16 vCPUs (AMD EPYC, Intel Xeon).", "HSE06 single point, 4 runs (163 atoms): 837 to 1,008 s each on 16 vCPUs (Intel Xeon)."]}